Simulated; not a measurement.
{"fragment": "SiIOCH3", "formula": "SiCH3OI", "face": "HfSi(210)", "about": "Part of a network of reactions for the thermal atomic layer deposition of HfSi on itself. The slab was cut from the crystal at rev-vdW-DF2's lattice (a = 6.878, b = 3.778, c = 5.234 Å), and is 6.0 Å thick, with its lowest 42% of atoms held and Si outermost. In rev-vdW-DF2 it had the lowest surface energy of 39 endings of 9 low-index faces that aren't polar, each in its smallest cell, at chemical potentials midway between those of the film's equilibria with its two neighbouring solids. In rev-vdW-DF2's tests of this slab with Cl, CO and an adatom, a finer k-mesh than the energies' moved an energy of adsorption by up to 0.004 eV (0.2%), a wider cell (where the site was the same) by 0.009 eV (0.5%), and more held layers by 0.07 eV (4.1%), where the percentages are of those energies' mean size.", "method": "Plane-wave PAW DFT. rev-vdW-DF2 made the structures and vibrations, from starts that learned potentials proposed, and r²SCAN+rVV10, optB88-vdW and RPBE are single points on those structures. optB88-vdW is close kin to rev-vdW-DF2, so their agreement shows little, and RPBE has no dispersion, so it binds large fragments too weakly. A star marks what is adsorbed. Each fragment is alone in its cell on a clean face, where a film that grows is crowded and rough. Energies are electronic, with no zero-point energy unless they say so. The slab is Hf24Si24, with its lowest 20 atoms held, in a cell of 1.07 nm² by 22.5 Å, with a dipole correction. Its k-mesh is 2×2 shifted for structures and 3×3 for energies, which are extrapolated from a Gaussian smearing of 0.2 eV. Each energy had a search for lower electronic states. rev-vdW-DF2's also tested for a magnet, and the other methods have spin only where it found one. Free molecules and solids were relaxed in rev-vdW-DF2 too, in cells and meshes of their own, and each method has one cutoff for them and the slab. Atoms count as bonded within 1.22 times the sum of their covalent radii plus 0.1 Å, and hollows of different stacking aren't told apart. Wavenumbers are with the slab held still, so by the reduced mass the stretch of a bond to one of its atoms is too low, by up to about half where that atom is much the lighter.", "search": "The learned potential PET-MAD relaxed 112 starts, which were made by docking it at random sites. It then tried 64 changes to the lowest. Another learned potential relaxed 144 more starts. DFT relaxed 5 of the proposed structures.", "known_errors": ["Against 9 binding energies of H, O and small molecules on Ru, Rh and Ir, derived from measurements, the mean absolute error was 0.33 eV (29% of the mean size) in rev-vdW-DF2, 0.49 (43%) in r²SCAN+rVV10, 0.33 (29%) in optB88-vdW and 0.29 (25%) in RPBE. In rev-vdW-DF2, all of them were too strong. RPBE's error is mostly that of NH₃ and two alkanes, which it binds too weakly or not at all. In rev-vdW-DF2, 7 differences between them of over 0.2 eV (0.61 on average) were 25% off, and 100% had the right sign. So rev-vdW-DF2 missed our pass mark (0.2 eV and 25%, with differences under 50% off and 85% right in sign). Trends between faces are barely tested. No measured case had a halogen, a precursor or a large ligand, or was on Mo or a compound.", "A random 75 early fragments were searched again, about three times as hard and from another seed. In rev-vdW-DF2 that found a state over 0.1 eV lower (3% of a mean formation energy) in 6 of them, by at most 0.8 eV. The larger ones among them had had about 50 to 65 starts on PET-MAD, where later ones have 112."], "first_starts_that_became_something_else_on_PET-MAD": {"SiOCH3* + I*": 48}, "formation_energy_eV": {"reaction": "CH4(g) + H2O(g) + SiH4(g) + HI(g) → SiIOCH3* + 4 H2(g)", "rev-vdW-DF2": -1.99, "r²SCAN+rVV10": -1.83, "optB88-vdW": -2.05, "RPBE": -0.5, "range": "1.55 eV, 97% of their mean size (0.22 eV without RPBE)", "signs": "agree"}, "in_rev-vdW-DF2": {"bonded": "O to 1 Hf; Si to 2 Hf; I to 1 Hf", "bonds_to_the_slab_Å": {"O5–Hf(s)": [2.27], "Si6–Hf(s)": [2.58, 3.06], "I7–Hf(s)": [3.0]}, "own_bonds_Å": {"C1–H2": 1.1, "C1–H3": 1.1, "C1–H4": 1.1, "C1–O5": 1.44, "O5–Si6": 1.75, "Si6–I7": 2.74}, "bader_charge_e": -0.64, "bader_charges_e": {"C1": 0.45, "H2": 0.04, "H3": 0.04, "H4": 0.03, "O5": -1.37, "Si6": 0.66, "I7": -0.48}, "work_function_eV": {"clean": 4.4, "with_it": 4.03}, "d_band_centre_of_the_bonded_atoms_when_clean_eV": 1.4, "largest_move_of_a_slab_atom_Å": 0.16, "wavenumbers_cm-1": "34 55 70 82 118 122 142 174 204 251 341 548 994 1127 1152 1416 1429 1437 2935 3016 3032", "poses_and_their_eV_above_it_on_the_structures_mesh": [["O to 1 Hf; Si to 2 Hf; I to 1 Hf", 0.0], ["O to 1 Hf; Si to 2 Hf and 1 Si; I to 1 Hf", 0.01], ["O to 1 Hf; Si to 2 Hf and 1 Si", 0.25]], "structure_Å": "C1 0.00 0.00 3.01; H2 0.46 -0.99 3.10; H3 -1.09 -0.10 2.92; H4 0.26 0.61 3.89; O5 0.53 0.63 1.82; Si6 0.70 2.33 1.49; I7 -1.57 3.44 2.56; Hf(s) 0.81 -0.16 -0.29; Hf(s) 1.47 3.09 -0.86; Hf(s) -1.55 4.42 -0.28"}, "run_times": ["a search for a fragment's poses with the learned potential PET-MAD (55 atoms): 478 s on 16 vCPUs (Intel Xeon).", "relaxations with a learned potential, and not DFT (55 atoms): 24 s on one shared H100.", "rev-vdW-DF2 relaxation of a slab, 6 runs (48 to 55 atoms): 69 to 628 s each on 16 vCPUs (AMD EPYC, Intel Xeon).", "rev-vdW-DF2 single point on a slab, with a search for lower electronic states, 4 runs (48 to 55 atoms): 25 to 301 s each on 16 vCPUs (AMD EPYC, Intel Xeon).", "r²SCAN+rVV10 single point on a slab, with a search for lower electronic states, 2 runs (48 to 55 atoms): 90 to 103 s each on 16 vCPUs (AMD EPYC).", "optB88-vdW single point on a slab, with a search for lower electronic states, 2 runs (48 to 55 atoms): 46 to 50 s each on 16 vCPUs (AMD EPYC).", "RPBE single point on a slab, with a search for lower electronic states, 2 runs (48 to 55 atoms): 24 to 65 s each on 16 vCPUs (AMD EPYC, Intel Xeon).", "rev-vdW-DF2 force constants of an adsorbate by finite differences in the DFT code, 2 runs (55 atoms): 272 to 1,062 s each on 16 vCPUs (Intel Xeon)."]}